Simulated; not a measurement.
{"formula": "V6SiSb", "space_group": "Pm-3", "property": "plasma frequency and Fermi velocity", "method": {"name": "r²SCAN", "program": "The DFT code and BoltzTraP2 26.3.1", "known_error": "In our tests on 28 metals, its plasma frequencies missed the measured ones by 13% in the median and were mostly too high, most of all in the magnets Fe and FeSn, at 1.7 and 2.6 times the measured."}, "notes": ["BoltzTraP2 interpolated the bands from 121 irreducible k-points. The sums over the Fermi surface are at 300 K, without spin–orbit coupling. The plasma frequency is Drude's, unscreened. All electrons are taken to have one mean free path λ, which isn't calculated. Correlations that make electrons heavier are left out."], "values": {"plasma_frequency_eV": 2.92, "rms_fermi_velocity_1e5_m_per_s": 1.96, "resistivity_times_mean_free_path_1e-16_ohm_m2": 13.9}, "structure": {"cell": {"a": 4.799}, "sites": [["V", "6f", 0.2365, 0, 0.5], ["Si", "1a", 0, 0, 0], ["Sb", "1b", 0.5, 0.5, 0.5]], "relaxed_in": "r²SCAN", "starting_structure": "a calculated one, made by putting other elements into a structure from the Materials Project or the Crystallography Open Database and relaxing it with the learned potential PET-OMat"}, "ground_state": {"method": "r²SCAN", "program": "dft", "energy_above_hull_meV_per_atom": 25, "magnetic_order": "none"}, "notes_on_the_results": {"notes": ["On their own k-mesh, these sums have 1.17 states per eV and atom at the Fermi level."]}, "run_times": {"this_property": ["r²SCAN single point with band energies, 2 runs (8 atoms, 432 k-points): 9 s (bands at 48 k-points) and 13 s (bands at 121 k-points) on 4 vCPUs (AMD EPYC).", "r²SCAN single point with band energies (8 atoms, 432 k-points, bands at 320 k-points): 10 s on 16 vCPUs (AMD EPYC).", "BoltzTraP2, band interpolation and Boltzmann transport, 2 runs (8 atoms, 10 bands): 4 s (48 irreducible k-points) and 4 s (121 irreducible k-points) on 4 vCPUs (AMD EPYC).", "Together these used 4.7 vCPU-minutes."]}}